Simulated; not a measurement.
{"material": "KTaO₃/PbHf₀.₅Sn₀.₅O₃ on BiInO₃(001)", "family": "junctions of perovskite oxides", "design": {"substrate": "BiInO3", "face": "001", "first": "KTaO3", "second": "PbHf0.5Sn0.5O3"}, "junction": "KTaO₃/PbHf₀.₅Sn₀.₅O₃ on BiInO₃(001)", "structure": "perovskite", "substrate": "BiInO₃", "face": "(001)", "method": {"program": "dft", "version": "0.2.0 for most permittivities and relaxations of superlattices", "settings": "PAW at 520 eV. Each layer is relaxed in r²SCAN as a strained bulk crystal. Its band edges are those of a dielectric-dependent hybrid, which is PBE0 with its share of exact exchange set once to the inverse of the layer's electronic permittivity in r²SCAN. r²SCAN adds the shifts from a finer k-mesh and from spin–orbit coupling. The potentials at the atoms of an r²SCAN superlattice line up the two layers, whose middles are held while the interfaces relax, and the barriers are the mean of its two interfaces'."}, "check_against_measurements": {"summary": "The barrier for holes was compared with five measured junctions (Schafranek et al., 2011; Treske et al., 2015; Baniecki et al., 2017; Kim et al., 2019; Hoffmann et al., 2026), which are too few for a verdict. Two of the five are photoemission values that their authors think 0.3 and 0.4 eV too small, and two more junctions were left out since laboratories disagree. Its mean error was 0.58 eV in a value, more than the measured values' mean size of 0.34 eV, and 0.43 eV in a change between two junctions, which beats predicting no change (0.73 eV) only through one of the five. Two barriers calculated as 1.1 eV were measured as 0.16 and 0.30 eV, and one calculated as −0.54 eV as 0.15 eV. HSE06, which hadn't been chosen beforehand, did better on the same five, with 0.37 eV in a value and 0.16 eV in a change. The barrier for electrons did worse than predicting no change, with a mean error of 1.2 eV on six junctions, whose values were derived from valence offsets and gaps, or from tunnelling fits that their authors call underestimates (Kim et al., 2017 and 2019; Cho et al., 2021). Alloys and the gaps are unchecked.", "properties": {"barrier for holes": {"bar": "missed, with too few cases, an error in a change of 0.43 eV, against a bar of 0.35 and 0.73 for predicting no change, and an error in a value of 0.58 eV, against a bar of 0.17", "least_change_taken_as_resolved": "0.75 eV"}}, "failed": {"barrier for electrons": "an error in a change of 0.83 eV, against a bar of 0.13 and 0.27 for predicting no change"}}, "warnings": "An alloy is one small ordered cell, the interfaces are undoped, and the atoms don't vibrate. Whether a layer could be grown, or would relax its strain, separate or take another structure, is untested. Each bulk layer keeps a centre of inversion, so a ferroelectric is calculated unpolarised. The superlattice's free planes can polarise. In five junctions with a titanate, barring their moves in the plane changed the r²SCAN line-up by up to 0.05 eV. Relaxed in the DFT code's r²SCAN, eleven alloys' lattice constants lay from 0.1% below to 0.8% above the interpolated ones, so an alloy's strains can be out by that much. Two B cations in equal amounts are in rock-salt order, whose gap may be far from a random alloy's. The layers share an AO plane at one interface and a BO₂ plane at the other, and the barriers are the mean of the two. Those planes leave no charge even where the cations' valences differ, so any electron gas is left out.", "definitions": "The barrier for electrons is the second layer's conduction edge less the first's, and that for holes is the first's valence edge less the second's. Of the four methods, the last is the result, and the only one that the check against measurements speaks of. The substrate only sets the lattice in the plane. Strain is positive under tension, against a lattice that in an alloy is interpolated linearly between calculated ones.", "barriers_from_the_first_layer_into_the_second_eV": {"r²SCAN": {"electrons": 0.931, "holes": -0.251}, "HSE06": {"electrons": 0.81, "holes": -0.453}, "dielectric-dependent hybrid": {"electrons": 0.74, "holes": -0.525}, "that hybrid with spin–orbit coupling": {"electrons": 0.544, "holes": -0.522}}, "calculated_alignment": "staggered (type II)", "layers": [{"material": "KTaO₃", "is_an_ordered_model_of_an_alloy": false, "strains_along_the_cell_vectors_in_the_plane_percent": [2.64, 2.64], "principal_strains_in_the_plane_percent": [2.64, 2.64], "strain_along_the_growth_percent": -0.88, "mean_bonds_A": {"Ta–O": 2.024}, "mean_B_O_B_angles_degrees": {"in the plane": 180.0, "across the plane": 180.0}, "electronic_permittivity_r2scan": 5.0, "share_of_exact_exchange": 0.2, "orbitals_of_the_edges_r2scan": {"valence": {"O 2p": 1.0}, "conduction": {"Ta 5d": 1.0}}, "gap_eV": {"r²SCAN": 2.435, "HSE06": 3.374, "dielectric-dependent hybrid": 3.685, "that hybrid with spin–orbit coupling": 3.552}, "structure_before_relaxing_A": {"symbols": ["O", "O", "O", "O", "O", "O", "O", "O", "O", "O", "O", "O", "Ta", "Ta", "Ta", "Ta", "K", "K", "K", "K"], "cell": [[5.792, 0.0, 0.0], [0.0, 5.792, 0.0], [0.0, 0.0, 7.856187]], "positions": [[1.3032, 1.5928, -0.196415], [4.1992, 1.3032, 0.196415], [1.5928, 4.4888, -0.196415], [4.4888, 4.1992, 0.196415], [0.289585, 0.0, 1.964047], [2.606415, 2.896, 1.964047], [1.3032, 1.5928, 4.124508], [4.1992, 1.3032, 3.731679], [1.5928, 4.4888, 4.124508], [4.4888, 4.1992, 3.731679], [-0.289585, 0.0, 5.89214], [3.185585, 2.896, 5.89214], [0.0, 0.0, 0.0], [2.896, 2.896, 0.0], [0.0, 0.0, 3.928093], [2.896, 2.896, 3.928093], [2.896, 0.0, 1.964047], [0.0, 2.896, 1.964047], [2.896, 0.0, 5.89214], [0.0, 2.896, 5.89214]]}, "structure_after_relaxing_A": {"symbols": ["O", "O", "O", "O", "O", "O", "O", "O", "O", "O", "O", "O", "Ta", "Ta", "Ta", "Ta", "K", "K", "K", "K"], "cell": [[5.792, 0.0, 0.0], [0.0, 5.792, 0.0], [0.0, 0.0, 7.909986]], "positions": [[1.448151, 1.44785, 7.9102], [4.344151, 1.44815, -0.000215], [1.447849, 4.34385, 7.9102], [4.343849, 4.34415, -0.000215], [-3.4e-05, 0.000125, 1.977496], [2.896034, 2.896125, 1.977496], [1.448151, 1.44785, 3.954778], [4.344151, 1.44815, 3.955207], [1.447849, 4.34385, 3.954778], [4.343849, 4.34415, 3.955207], [5.792034, -0.000125, 5.932489], [2.895966, 2.895875, 5.932489], [0.0, -0.0, 0.0], [2.896, 2.896, 0.0], [0.0, -0.0, 3.954993], [2.896, 2.896, 3.954993], [2.896283, 0.000339, 1.977496], [-0.000283, 2.896339, 1.977496], [2.895717, -0.000339, 5.932489], [0.000283, 2.895661, 5.932489]]}}, {"material": "PbHf₀.₅Sn₀.₅O₃", "is_an_ordered_model_of_an_alloy": true, "strains_along_the_cell_vectors_in_the_plane_percent": [0.1, 0.1], "principal_strains_in_the_plane_percent": [0.1, 0.1], "strain_along_the_growth_percent": -0.3, "mean_bonds_A": {"Hf–O": 2.082, "Sn–O": 2.066}, "mean_B_O_B_angles_degrees": {"in the plane": 161.2, "across the plane": 160.0}, "electronic_permittivity_r2scan": 5.61, "share_of_exact_exchange": 0.178, "orbitals_of_the_edges_r2scan": {"valence": {"O 2p": 0.744, "Pb 6s": 0.243}, "conduction": {"O 2s": 0.184, "O 2p": 0.079, "Hf 6s": 0.006, "Hf 5d": 0.061, "Sn 5s": 0.018, "Pb 6p": 0.649}}, "gap_eV": {"r²SCAN": 3.115, "HSE06": 3.732, "dielectric-dependent hybrid": 3.901, "that hybrid with spin–orbit coupling": 3.574}, "structure_before_relaxing_A": {"symbols": ["O", "O", "O", "O", "O", "O", "O", "O", "O", "O", "O", "O", "Hf", "Sn", "Sn", "Hf", "Pb", "Pb", "Pb", "Pb"], "cell": [[5.792, 0.0, 0.0], [0.0, 5.792, 0.0], [0.0, 0.0, 8.177913]], "positions": [[1.3032, 1.5928, -0.204439], [4.1992, 1.3032, 0.204439], [1.5928, 4.4888, -0.204439], [4.4888, 4.1992, 0.204439], [0.289613, 0.0, 2.044478], [2.606387, 2.896, 2.044478], [1.3032, 1.5928, 4.293395], [4.1992, 1.3032, 3.884518], [1.5928, 4.4888, 4.293395], [4.4888, 4.1992, 3.884518], [-0.289613, 0.0, 6.133435], [3.185613, 2.896, 6.133435], [0.0, 0.0, 0.0], [2.896, 2.896, 0.0], [0.0, 0.0, 4.088956], [2.896, 2.896, 4.088956], [2.896, 0.0, 2.044478], [0.0, 2.896, 2.044478], [2.896, 0.0, 6.133435], [0.0, 2.896, 6.133435]]}, "structure_after_relaxing_A": {"symbols": ["O", "O", "O", "O", "O", "O", "O", "O", "O", "O", "O", "O", "Hf", "Sn", "Sn", "Hf", "Pb", "Pb", "Pb", "Pb"], "cell": [[5.792, 0.0, 0.0], [0.0, 5.792, 0.0], [-0.002864, 0.0, 8.158125]], "positions": [[1.314875, 1.588216, 7.876032], [4.197999, 1.314847, 0.274822], [1.591137, 4.477153, 7.883303], [4.474261, 4.203784, 0.282093], [0.357243, 0.025247, 2.047272], [2.537325, 2.921247, 2.031791], [1.300567, 1.581153, 4.353884], [4.212307, 1.307784, 3.79697], [1.576829, 4.484216, 4.361155], [4.488569, 4.210847, 3.804241], [5.431892, -0.025247, 6.110853], [3.251811, 2.870753, 6.126334], [0.0, -0.0, 0.0], [2.896, 2.896, 0.0], [-0.001432, -0.0, 4.079063], [2.894568, 2.896, 4.079063], [2.942163, -0.052029, 2.035381], [-0.047595, 2.843971, 2.043682], [2.846973, 0.052029, 6.122744], [0.04473, 2.948029, 6.114443]]}}], "superlattice": {"thicknesses_A": {"KTaO₃": 21.8, "PbHf₀.₅Sn₀.₅O₃": 26.5}, "atoms_held": [1, 3, 6, 8, 11, 14, 17, 20, 23, 26, 29, 31, 34, 36, 39, 42, 45, 48, 51, 53, 56, 59, 63, 66, 70, 73, 76, 79, 82, 85, 89, 92, 95, 98, 102, 105, 108, 111, 115, 118], "structure_before_relaxing_A": {"symbols": ["O", "O", "O", "O", "O", "O", "O", "O", "O", "O", "O", "O", "O", "O", "O", "O", "O", "O", "O", "O", "O", "O", "O", "O", "O", "O", "O", "O", "O", "O", "O", "O", "O", "Ta", "Ta", "Ta", "Ta", "Ta", "Ta", "Ta", "Ta", "Ta", "Ta", "Ta", "K", "K", "K", "K", "K", "K", "K", "K", "K", "K", "K", "O", "O", "O", "O", "O", "O", "O", "O", "O", "O", "O", "O", "O", "O", "O", "O", "O", "O", "O", "O", "O", "O", "O", "O", "O", "O", "O", "O", "O", "O", "O", "O", "O", "O", "O", "O", "O", "O", "O", "Hf", "Hf", "Hf", "Sn", "Sn", "Sn", "Sn", "Sn", "Sn", "Sn", "Hf", "Hf", "Hf", "Pb", "Pb", "Pb", "Pb", "Pb", "Pb", "Pb", "Pb", "Pb", "Pb", "Pb", "Pb", "Pb"], "cell": [[5.792, 0.0, 0.0], [0.0, 5.792, 0.0], [-0.009308, 0.0, 48.266368]], "positions": [[1.448151, 1.44785, 0.000214], [1.448151, 1.44785, 7.9102], [1.448151, 1.44785, 15.820186], [4.344151, 1.44815, 7.909771], [4.344151, 1.44815, 15.819757], [1.447849, 4.34385, 0.000214], [1.447849, 4.34385, 7.9102], [1.447849, 4.34385, 15.820186], [4.343849, 4.34415, 7.909771], [4.343849, 4.34415, 15.819757], [-3.4e-05, 0.000125, 1.977496], [-3.4e-05, 0.000125, 9.887482], [-3.4e-05, 0.000125, 17.797468], [2.896034, 2.896125, 1.977496], [2.896034, 2.896125, 9.887482], [2.896034, 2.896125, 17.797468], [1.448151, 1.44785, 3.954778], [1.448151, 1.44785, 11.864764], [1.448151, 1.44785, 19.77475], [4.344151, 1.44815, 3.955207], [4.344151, 1.44815, 11.865193], [4.344151, 1.44815, 19.775179], [1.447849, 4.34385, 3.954778], [1.447849, 4.34385, 11.864764], [1.447849, 4.34385, 19.77475], [4.343849, 4.34415, 3.955207], [4.343849, 4.34415, 11.865193], [4.343849, 4.34415, 19.775179], [3.4e-05, 5.791875, 5.932489], [3.4e-05, 5.791875, 13.842475], [2.895966, 2.895875, 5.932489], [2.895966, 2.895875, 13.842475], [2.895966, 2.895875, 21.752461], [-0.0, -0.0, 0.0], [-0.0, -0.0, 7.909986], [-0.0, -0.0, 15.819972], [2.896, 2.896, 7.909986], [2.896, 2.896, 15.819972], [-0.0, -0.0, 3.954993], [-0.0, -0.0, 11.864979], [-0.0, -0.0, 19.774965], [2.896, 2.896, 3.954993], [2.896, 2.896, 11.864979], [2.896, 2.896, 19.774965], [2.896283, 0.000339, 1.977496], [2.896283, 0.000339, 9.887482], [2.896283, 0.000339, 17.797468], [-0.000283, 2.896339, 1.977496], [-0.000283, 2.896339, 9.887482], [-0.000283, 2.896339, 17.797468], [2.895717, 5.791661, 5.932489], [2.895717, 5.791661, 13.842475], [0.000283, 2.895661, 5.932489], [0.000283, 2.895661, 13.842475], [0.000283, 2.895661, 21.752461], [1.317023, 1.588216, 23.5099], [1.314159, 1.588216, 31.668025], [1.311295, 1.588216, 39.82615], [4.197283, 1.314847, 24.066815], [4.194419, 1.314847, 32.22494], [4.191555, 1.314847, 40.383065], [4.197999, 1.314847, 0.274822], [1.593285, 4.477153, 23.517171], [1.590421, 4.477153, 31.675296], [1.587557, 4.477153, 39.833421], [4.473545, 4.203784, 24.074086], [4.470681, 4.203784, 32.232211], [4.467817, 4.203784, 40.390336], [4.474261, 4.203784, 0.282093], [0.356527, 0.025247, 25.839265], [0.353663, 0.025247, 33.99739], [0.350799, 0.025247, 42.155515], [2.536609, 2.921247, 25.823784], [2.533745, 2.921247, 33.981909], [2.530881, 2.921247, 42.140034], [1.299851, 1.581153, 28.145877], [1.296987, 1.581153, 36.304002], [1.294123, 1.581153, 44.462127], [4.211591, 1.307784, 27.588963], [4.208727, 1.307784, 35.747088], [4.205863, 1.307784, 43.905213], [1.576113, 4.484216, 28.153148], [1.573249, 4.484216, 36.311273], [1.570385, 4.484216, 44.469398], [4.487853, 4.210847, 27.596234], [4.484989, 4.210847, 35.754359], [4.482125, 4.210847, 43.912484], [5.43404, 5.766753, 21.744721], [5.431176, 5.766753, 29.902846], [5.428312, 5.766753, 38.060971], [5.425448, 5.766753, 46.219096], [3.251095, 2.870753, 29.918327], [3.248231, 2.870753, 38.076452], [3.245367, 2.870753, 46.234577], [-0.000716, -0.0, 23.791993], [-0.00358, -0.0, 31.950118], [-0.006444, -0.0, 40.108243], [2.895284, 2.896, 23.791993], [2.89242, 2.896, 31.950118], [2.889556, 2.896, 40.108243], [2.896, 2.896, -0.0], [-0.002148, -0.0, 27.871056], [-0.005012, -0.0, 36.029181], [-0.007876, -0.0, 44.187306], [2.893852, 2.896, 27.871056], [2.890988, 2.896, 36.029181], [2.888124, 2.896, 44.187306], [2.941447, 5.739971, 25.827374], [2.938583, 5.739971, 33.985499], [2.935719, 5.739971, 42.143624], [5.743689, 2.843971, 25.835675], [5.740825, 2.843971, 33.9938], [5.737961, 2.843971, 42.151925], [2.849121, 0.052029, 21.756612], [2.846257, 0.052029, 29.914737], [2.843393, 0.052029, 38.072862], [2.840529, 0.052029, 46.230987], [0.044014, 2.948029, 29.906436], [0.04115, 2.948029, 38.064561], [0.038286, 2.948029, 46.222686]]}, "structure_after_relaxing_A": {"symbols": ["O", "O", "O", "O", "O", "O", "O", "O", "O", "O", "O", "O", "O", "O", "O", "O", "O", "O", "O", "O", "O", "O", "O", "O", "O", "O", "O", "O", "O", "O", "O", "O", "O", "Ta", "Ta", "Ta", "Ta", "Ta", "Ta", "Ta", "Ta", "Ta", "Ta", "Ta", "K", "K", "K", "K", "K", "K", "K", "K", "K", "K", "K", "O", "O", "O", "O", "O", "O", "O", "O", "O", "O", "O", "O", "O", "O", "O", "O", "O", "O", "O", "O", "O", "O", "O", "O", "O", "O", "O", "O", "O", "O", "O", "O", "O", "O", "O", "O", "O", "O", "O", "Hf", "Hf", "Hf", "Sn", "Sn", "Sn", "Sn", "Sn", "Sn", "Sn", "Hf", "Hf", "Hf", "Pb", "Pb", "Pb", "Pb", "Pb", "Pb", "Pb", "Pb", "Pb", "Pb", "Pb", "Pb", "Pb"], "cell": [[5.792, 0.0, 0.0], [0.0, 5.792, 0.0], [-0.009308, 0.0, 48.266368]], "positions": [[1.42735, 1.402669, -0.152462], [1.448151, 1.44785, 7.9102], [1.423998, 1.419679, 15.812332], [4.344151, 1.44815, 7.909771], [4.32058, 1.474925, 15.824069], [1.455322, 4.397328, -0.171496], [1.447849, 4.34385, 7.9102], [1.424322, 4.370084, 15.809834], [4.343849, 4.34415, 7.909771], [4.320684, 4.315926, 15.822051], [0.042665, 0.003897, 1.969874], [-3.4e-05, 0.000125, 9.887482], [-0.024431, -0.007316, 17.787752], [2.820395, 2.886116, 2.023252], [2.896034, 2.896125, 9.887482], [2.82831, 2.897129, 17.783972], [1.425836, 1.417759, 3.985271], [1.448151, 1.44785, 11.864764], [1.433622, 1.411287, 19.794929], [4.331161, 1.468788, 3.950018], [4.344151, 1.44815, 11.865193], [4.324422, 1.469983, 19.705678], [1.425666, 4.375534, 3.981067], [1.447849, 4.34385, 11.864764], [1.43339, 4.371755, 19.800708], [4.329831, 4.320232, 3.947864], [4.343849, 4.34415, 11.865193], [4.318381, 4.325616, 19.723137], [-0.026688, 5.791042, 5.938605], [3.4e-05, 5.791875, 13.842475], [2.884753, 2.895671, 5.936323], [2.895966, 2.895875, 13.842475], [2.972156, 2.831209, 21.702544], [-0.03956, 0.037618, 0.013253], [0.0, 0.0, 7.909986], [0.156578, -0.001864, 15.814565], [2.896, 2.896, 7.909986], [3.049799, 2.895299, 15.817981], [0.159235, 0.001962, 3.972338], [0.0, 0.0, 11.864979], [0.15047, 0.00312, 19.758768], [3.055374, 2.894584, 3.950285], [2.896, 2.896, 11.864979], [3.057523, 2.906945, 19.758312], [2.933945, -0.006337, 1.988384], [2.896283, 0.000339, 9.887482], [2.9793, 0.002612, 17.775447], [0.056368, 2.912002, 1.989165], [-0.000283, 2.896339, 9.887482], [0.087678, 2.895129, 17.780744], [2.941871, 5.791243, 5.948512], [2.895717, 5.791661, 13.842475], [0.042558, 2.896687, 5.949703], [0.000283, 2.895661, 13.842475], [0.060407, 2.92868, 21.759687], [1.353829, 1.560117, 23.697846], [1.314159, 1.588216, 31.668025], [1.306701, 1.597009, 39.865559], [4.162067, 1.26869, 23.863712], [4.194419, 1.314847, 32.22494], [4.181329, 1.304351, 40.362502], [4.399996, 1.426494, 0.005179], [1.666245, 4.537987, 23.597697], [1.590421, 4.477153, 31.675296], [1.610547, 4.498024, 39.851676], [4.485575, 4.197283, 23.947264], [4.470681, 4.203784, 32.232211], [4.49418, 4.180425, 40.360257], [4.416438, 4.360712, 0.028992], [0.304547, -0.16099, 25.840453], [0.353663, 0.025247, 33.99739], [0.324423, -0.111165, 42.159574], [2.618588, 3.053066, 25.824872], [2.533745, 2.921247, 33.981909], [2.59498, 3.031458, 42.147033], [1.286988, 1.595887, 28.076422], [1.296987, 1.581153, 36.304002], [1.262198, 1.609959, 44.375264], [4.200171, 1.291011, 27.625], [4.208727, 1.307784, 35.747088], [4.176424, 1.267619, 44.014178], [1.602338, 4.505337, 28.136133], [1.573249, 4.484216, 36.311273], [1.644801, 4.547764, 44.396998], [4.532303, 4.172023, 27.649389], [4.484989, 4.210847, 35.754359], [4.557219, 4.145008, 44.034263], [5.600794, 5.790491, 21.690791], [5.451923, 5.739221, 29.905582], [5.428312, 5.766753, 38.060971], [5.64576, 5.690081, 46.257831], [3.24558, 2.924102, 29.922075], [3.248231, 2.870753, 38.076452], [3.135216, 2.993822, 46.252128], [0.04827, 0.022581, 23.78265], [-0.00358, 0.0, 31.950118], [-0.029571, 0.024735, 40.102159], [2.890202, 2.899389, 23.781679], [2.89242, 2.896, 31.950118], [2.897819, 2.889575, 40.103433], [2.894968, 2.888679, 0.010058], [-0.012575, 0.013562, 27.877005], [-0.005012, 0.0, 36.029181], [-0.007441, 0.016816, 44.19325], [2.912641, 2.864456, 27.878973], [2.890988, 2.896, 36.029181], [2.862549, 2.840242, 44.196072], [2.855974, 5.648463, 25.781305], [2.938583, 5.739971, 33.985499], [2.836054, 5.630797, 42.166307], [5.766648, 3.02642, 25.827834], [5.740825, 2.843971, 33.9938], [5.72952, 2.974608, 42.166817], [3.022995, 0.102408, 21.890725], [2.839914, -0.01209, 29.909267], [2.843393, 0.052029, 38.072862], [2.753873, -0.118365, 46.287924], [0.030497, 2.977485, 29.891069], [0.04115, 2.948029, 38.064561], [-0.114963, 3.054297, 46.272851]]}}, "run_times": ["r²SCAN relaxation of a strained layer in the DFT code, 4 runs (20 atoms): 20 to 196 s each on 16 vCPUs (AMD EPYC, Intel Xeon).", "r²SCAN bands and permittivity of a strained layer in the DFT code, 2 runs (20 atoms): 92 to 154 s each on 16 vCPUs (AMD EPYC, Intel Xeon).", "r²SCAN, HSE06, dielectric-dependent hybrid and spin–orbit levels of a strained layer in the DFT code, 2 runs (20 atoms): 115 to 323 s each on 16 vCPUs (AMD EPYC, Intel Xeon).", "r²SCAN relaxation of the superlattice (120 atoms): 432 s on 16 vCPUs (Intel Xeon)."]}